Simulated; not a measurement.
{"step": "2 NH2* → NH3* + NH*", "face": "Pt(111)", "about": "Part of a network of reactions for the thermal atomic layer deposition of Pt on itself. The slab was cut from the crystal at rev-vdW-DF2's lattice (a = 3.954 Å), and is 6.8 Å thick, with its lowest 50% of atoms held. In rev-vdW-DF2's tests of this slab with Cl, CO and an adatom, a finer k-mesh than the energies' moved an energy of adsorption by up to 0.02 eV (1.5%), a wider cell (where the site was the same) by 0.03 eV (1.7%), and more held layers by 0.04 eV (2.7%), where the percentages are of those energies' mean size.", "method": "Plane-wave PAW DFT in our DFT code. rev-vdW-DF2 made the structures and vibrations, from starts that learned potentials proposed, and r²SCAN+rVV10, optB88-vdW and RPBE are single points on those structures. optB88-vdW is close kin to rev-vdW-DF2, so their agreement shows little, and RPBE has no dispersion, so it binds large fragments too weakly. A star marks what is adsorbed. Each fragment is alone in its cell on a clean face, where a film that grows is crowded and rough. Energies are electronic, with no zero-point energy unless they say so. The slab is Pt76, with its lowest 38 atoms held, in a cell of 1.29 nm² by 22.5 Å, with a dipole correction. Its k-mesh is 2×2 shifted for structures and 3×3 shifted for energies, which are extrapolated from a Gaussian smearing of 0.2 eV. Each energy had a search for lower electronic states. rev-vdW-DF2's also tested for a magnet, and the other methods have spin only where it found one. Wavenumbers are with the slab held still, so by the reduced mass the stretch of a bond to one of its atoms is too low, by up to about half where that atom is much the lighter. Reactants and products are each at their lowest found, and apart, from runs that aren't among those timed here. Atoms count as bonded within 1.22 times the sum of their covalent radii plus 0.1 Å, and hollows of different stacking aren't told apart.", "search": "The learned potential PET-MAD began 18 scans and 40 guesses with the bonds half made, and refined the lowest, which it also tried at 24 other places. Another learned potential climbed from 32 copies of the lowest tops. DFT tried 1 of the lowest paths, and a lower one may exist. Moves between sites and conformers are taken to be faster than the step. One calculator jumped between all these structures, which is the likely cause of any warning on its trajectory's energy.", "known_errors": ["Against 15 barriers of small molecules on Ru, Rh, Ir and NiAl, derived from measurements (three are those of functionals that match molecular beams, one of them RPBE), the mean absolute error was 0.41 eV (46% of the mean size) in rev-vdW-DF2, 0.50 (55%) in r²SCAN+rVV10, 0.35 (39%) in optB88-vdW and 0.16 (18%) in RPBE. On average rev-vdW-DF2 put the 7 from the gas 0.56 eV (77%) too low, the 5 splittings on the surface 0.29 eV (31%) too low and the 3 recombinations 0.28 eV (22%) too high. In rev-vdW-DF2, 29 differences between them of over 0.2 eV (0.87 on average) were 58% off, and 86% had the right sign. So rev-vdW-DF2 missed our pass mark (0.2 eV and 25%, with differences under 50% off and 85% right in sign). RPBE met it. Trends between faces are barely tested. No measured case had a halogen, a precursor or a large ligand, or was on Mo or a silicide.", "A random 162 steps were searched again on PET-MAD alone, about three times as hard and from another seed. In rev-vdW-DF2 its top was over 0.1 eV lower (about 14% of a typical barrier) in 24, and that much higher in 11. Only 10 of the lower ones were converged saddles that lead to the products, and those were at most 0.5 eV lower.", "As a test of the program alone, VASP made r²SCAN+rVV10 single points on the same structures for 1099 steps of smaller fragments without spin. Its barriers differed from our DFT code's by a mean 0.004 eV (0.6% of their mean size), and by at most 0.03."], "outcome": "The top is a saddle that was converged on DFT's forces, with a negative curvature along its mode. DFT relaxations from its two sides gave the structures before and after it. Those could stop at 0.05 eV/Å, so either may be a shelf and no true minimum.", "top_above_the_reactants_eV": {"rev-vdW-DF2": 0.44, "r²SCAN+rVV10": 0.53, "optB88-vdW": 0.42, "RPBE": 0.34, "range": "0.19 eV, 44% of their mean size (0.11 eV without RPBE)"}, "reaction_energy_eV": {"rev-vdW-DF2": -0.66, "r²SCAN+rVV10": -0.67, "optB88-vdW": -0.66, "RPBE": -0.72, "range": "0.06 eV, 9% of their mean size (0.01 eV without RPBE)", "signs": "agree"}, "rates": {"about": "By transition-state theory, at kT/h over the highest in free energy of the top and the two sides, with no tunnelling, diffusion or count of equivalent paths. Where two fragments meet, a constant is per site, and is to be multiplied by both coverages. The adsorbate's atoms vibrate harmonically on a rigid slab, with imaginary modes and those under 50 cm⁻¹ raised to that, which understates the entropy of what is loosely bound.", "°C": [200, 300, 400], "forward": {"rev-vdW-DF2_zero_point_change_to_the_top_eV": -0.14, "rev-vdW-DF2_prefactor_over_the_top_at_300_°C_per_s": "1.2e+13", "log10_rate_constant_per_s": {"rev-vdW-DF2": [9.9, 10.5, 10.9], "r²SCAN+rVV10": [8.9, 9.6, 10.2], "optB88-vdW": [10.0, 10.6, 11.0], "RPBE": [11.0, 11.4, 11.7], "range": [2.1, 1.8, 1.5], "range_without_RPBE": [1.1, 1.0, 0.8]}}, "backward": {"rev-vdW-DF2_zero_point_change_to_the_top_eV": -0.14, "rev-vdW-DF2_prefactor_over_the_top_at_300_°C_per_s": "8.0e+11", "log10_rate_constant_per_s": {"rev-vdW-DF2": [1.7, 3.5, 4.7], "r²SCAN+rVV10": [0.5, 2.5, 3.9], "optB88-vdW": [1.8, 3.5, 4.8], "RPBE": [2.1, 3.8, 5.0], "range": [1.6, 1.3, 1.1], "range_without_RPBE": [1.3, 1.0, 0.9]}}}, "in_rev-vdW-DF2": {"apart": {"NH2*": "N to 2 Pt", "NH3*": "N to 1 Pt", "NH*": "N to 3 Pt"}, "along_the_path": {"before": {"eV_against_the_top_on_the_structures_mesh": -0.07, "parting_N1–H2_Å": 1.07, "forming_H2–N4_Å": 1.73, "bonded": "N to 2 Pt; N to 1 Pt"}, "top": {"eV_against_the_top_on_the_structures_mesh": 0.0, "parting_N1–H2_Å": 1.24, "forming_H2–N4_Å": 1.34, "bonded": "N to 2 Pt; N to 1 Pt"}, "after": {"eV_against_the_top_on_the_structures_mesh": -0.96, "parting_N1–H2_Å": 2.89, "forming_H2–N4_Å": 1.02, "bonded": "N to 3 Pt; N to 1 Pt"}}, "at_the_top": {"bonds_to_the_slab_Å": {"N1–Pt(s)": [2.05, 2.05], "N4–Pt(s)": [2.06]}, "own_bonds_Å": {"N1–H2": 1.24, "N1–H3": 1.03, "H2–N4": 1.34, "N4–H5": 1.02, "N4–H6": 1.02}, "bader_charge_e": -0.26, "bader_charges_e": {"N1": -0.9, "H2": 0.5, "H3": 0.37, "N4": -0.96, "H5": 0.37, "H6": 0.37}, "work_function_eV": {"clean": 5.95, "with_it": 5.27}, "d_band_centre_of_the_bonded_atoms_when_clean_eV": -2.18, "largest_move_of_a_slab_atom_Å": 0.17, "wavenumbers_cm-1": "1092i 140 196 357 441 471 512 634 829 840 862 947 1411 1479 1573 3327 3345 3436", "structure_Å": "N1 0.00 0.00 1.58; H2 0.45 1.03 2.10; H3 -0.34 -0.79 2.13; N4 0.98 2.26 2.12; H5 0.40 3.01 2.52; H6 1.92 2.35 2.51; Pt(s) 1.34 -0.49 0.11; Pt(s) -1.27 0.64 0.10; Pt(s) 1.05 2.43 0.06"}}, "run_times": ["a search for a fragment's poses with the learned potential PET-MAD (79 atoms): 113 s on 16 vCPUs (AMD EPYC).", "a search for a step's saddles with the learned potential PET-MAD (82 atoms): 712 s on 16 vCPUs (Intel Xeon 6975P-C).", "rev-vdW-DF2 search for a saddle and its ends in our DFT code, with the learned potential PET-MAD choosing the steps (82 atoms): 1,102 s on 16 vCPUs (AMD EPYC 9755).", "rev-vdW-DF2 relaxation of a slab in our DFT code (76 atoms): 85 s on 16 vCPUs (Intel Xeon).", "rev-vdW-DF2 single point on a slab in our DFT code, with a search for lower electronic states, 3 runs (76 to 82 atoms): 46 to 845 s each on 16 vCPUs (AMD EPYC, AMD EPYC 9755, Intel Xeon).", "r²SCAN+rVV10 single point on a slab in our DFT code, with a search for lower electronic states, 2 runs (76 to 82 atoms): 208 to 426 s each on 16 vCPUs (AMD EPYC, AMD EPYC 9755).", "optB88-vdW single point on a slab in our DFT code, with a search for lower electronic states, 2 runs (76 to 82 atoms): 71 to 137 s each on 16 vCPUs (AMD EPYC, AMD EPYC 9755).", "RPBE single point on a slab in our DFT code, with a search for lower electronic states, 2 runs (76 to 82 atoms): 78 to 104 s each on 16 vCPUs (AMD EPYC, AMD EPYC 9755).", "searches for saddles and their ends with a learned potential, and not DFT (82 atoms): 26 s on one shared H100.", "rev-vdW-DF2 force constants of an adsorbate by finite differences in our DFT code (82 atoms): 987 s on 16 vCPUs (Intel Xeon 6975P-C)."]}